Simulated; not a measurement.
{"formula": "Fr2OsBr6", "space_group": "Fm-3m", "property": "a calculation that gave no result", "of": {"calculation": "an absorption spectrum", "settings": {"gap": "HSE06", "wavelength": 589, "thickness": 500}}, "method": {"name": "an absorption spectrum, for the crystal as relaxed in r²SCAN+rVV10", "program": "dft"}, "notes": ["The remaining notes are on the crystal's structure and ground state.", "Nearly all the compounds of Fr from which the hull is built are copies of like elements' compounds, so a missing competing phase is likelier than usual.", "The ground state's band edges weren't searched for again with spin–orbit coupling, so its gap with that may be too wide. The ground state's two gaps alone don't show whether spin–orbit coupling has inverted the bands.", "Without a U, the gap in r²SCAN+rVV10 of a compound with moments on an open d shell can be several times too narrow.", "With spin–orbit coupling a gap in r²SCAN+rVV10 is usually too narrow, unless the bands are inverted, so it needn't be nearer the real one than the gap without.", "The magnetic orders were compared without spin–orbit coupling, which is strong on Os, and can change which is lowest.", "r²SCAN+rVV10 can choose the wrong magnetic order, or give one to a crystal that really has none."], "caution": "The crystal's structure or ground state is in some doubt; see the notes after the results.", "structure": {"cell": {"a": 10.719}, "sites": [["Fr", "8c", 0.25, 0.25, 0.25], ["Os", "4a", 0, 0, 0], ["Br", "24e", 0.2333, 0, 0]], "relaxed_in": "r²SCAN+rVV10", "starting_structure": "a guess, made by putting other elements into another crystal's structure, with its cell estimated from like compounds, by learned potentials and a fit to DFT's volumes"}, "ground_state": {"method": "r²SCAN+rVV10", "program": "dft", "energy_above_hull_meV_per_atom": 0, "magnetic_order": "antiferromagnetic"}, "notes_on_the_results": {"notes": ["The electrons settled in another state when the spectrum was calculated.", "The remaining notes are on the crystal's structure and ground state.", "In its magnetic order, a distortion strains the crystal by up to 0.5% and shifts atoms by up to 0.01 Å, which is averaged out in the structure that is given.", "By the formula's charges, its Os has four 5d electrons, and in an octahedron spin–orbit coupling usually leaves such an ion with no moment (J = 0). So the real crystal may well have no moments on Os, and no order of them. In our tests K₂OsBr₆ and Ba₂YIrO₆ kept their moments even with the coupling, though both are really non-magnetic (Warzanowski et al., doi:10.1103/PhysRevB.108.125120, 2023; and Hammerath et al., arXiv:1707.06027, 2017)."]}, "run_times": {"this_calculation": ["r²SCAN+rVV10 single point with independent-particle optics (36 atoms, 64 k-points, 229 empty bands, k·p interpolation between the k-points, spin-polarised): 93 min on 32 vCPUs (Intel Xeon)."]}}